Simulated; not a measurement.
{"formula": "CuFeF5", "space_group": "P-1", "property": "effective masses", "method": {"name": "r²SCAN+U without spin–orbit coupling or phonons, as the bare bands' conductivity masses, averaged over each edge's carriers at 300 K", "program": "The DFT code and BoltzTraP2 26.3.1"}, "notes": ["A carrier's mass is the harmonic mean over directions.", "The distance to the next band is the least at one k-point, among the states within 0.1 eV of the edge.", "The moments are held in their order, which a real crystal may have lost at 300 K. Another order, even of nearly the same energy, can halve or double a heavy mass.", "Values are capped at 50 mₑ. A heavier mass is only rough, and the interpolation's noise can make it far too light.", "These masses can depend strongly on the U, and with the same U two codes differed by a quarter in one of our tests. Real carriers in such a crystal may hop as small polarons, which are left out.", "The remaining notes are on the crystal's structure and ground state.", "r²SCAN+U can choose the wrong magnetic order, or give one to a crystal that really has none."], "caution": "Some of these results are doubtful; see the notes after them.", "values": {"electron_mass_mₑ": 8.6, "electron_masses_by_direction_mₑ": {"at 10° from c": 4.7, "at 19° from b": 9.4, "at 20° from the normal to the bc plane": 32}, "electron_density_of_states_mass_mₑ": 9.0, "effective_density_of_conduction_states_at_300_K_per_cm3": 6.7e+20, "distance_to_the_next_conduction_band_of_its_spin_eV": 0.56, "hole_mass_mₑ": 17, "hole_masses_by_direction_mₑ": {"at 11° from the normal to the bc plane": 7.3, "at 12° from [011]": 31, "at 10° from [01−1]": "over 50"}, "hole_density_of_states_mass_mₑ": 21, "effective_density_of_valence_states_at_300_K_per_cm3": 2.4e+21, "distance_to_the_next_valence_band_of_its_spin_eV": 0.2}, "structure": {"cell": {"a": 3.839, "b": 4.942, "c": 5.218, "alpha": 93.31, "beta": 104.42, "gamma": 108.11}, "sites": [["Cu", "1a", 0, 0, 0], ["Fe", "1g", 0, 0.5, 0.5], ["F", "1h", 0.5, 0.5, 0.5], ["F", "2i", 0.0638, 0.8186, 0.3024], ["F", "2i", 0.2162, 0.7635, 0.835]], "relaxed_in": "r²SCAN+U (U = 2.5 eV on Fe)", "starting_structure": "a calculated one, made by putting other elements into a structure from the Materials Project or the Crystallography Open Database and relaxing it with the learned potential PET-OMat"}, "ground_state": {"method": "r²SCAN+U", "program": "dft", "energy_above_hull_meV_per_atom": 25, "magnetic_order": "antiferromagnetic"}, "notes_on_the_results": {"notes": ["Holes: 7.32 mₑ at 11° from the normal to the bc plane, 30.8 at 12° from [011] and 100 at 10° from [01−1], with a harmonic mean of 16.8. Their density-of-states mass, with all bands and valleys, is 20.9 mₑ. At the edge's own wavevector, the next band of its spin lies 0.37 eV lower. Among the states within 0.1 eV of the edge, that vertical distance falls to about 0.20 eV.", "The gap of these bands, 2.25 eV, is well under HSE06's, 5.03, but HSE06 can overstate the gaps of such compounds, so either may be the nearer.", "The magnetic cell is twice as large as the crystal's primitive cell. That folds the bands, so the next band can be the same one, brought from another wavevector.", "The remaining notes are on the crystal's structure and ground state.", "The crystal has moments on Cu, which has no U, and in our tests on such compounds the gap in r²SCAN+U was typically a third of HSE06's."], "on_the_method": {"known_error": "We have no test on magnets or on bands as narrow as its electrons' and holes', whose masses depend strongly on the functional and the U, and whose real carriers often hop as small polarons."}}, "run_times": {"this_property": ["r²SCAN+U single point with band energies, 4 runs (14 atoms, 240 k-points, spin-polarised): from 31 s (bands at 166 k-points) to 57 s (bands at 303 k-points) on 16 vCPUs (AMD EPYC), summing to 2.9 min.", "BoltzTraP2, band interpolation and Boltzmann transport (14 atoms, 10 bands, 429 irreducible k-points): 13 s on 4 vCPUs (AMD EPYC).", "Together these used 48 vCPU-minutes."]}}